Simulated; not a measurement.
{"material": "amorphous SiO₂/largely crystalline HfO₂ with an oxide layer of 50% Mg and 50% W, at 3.6×10¹⁴ cations/cm²", "family": "thinner and thicker dipole layers between amorphous silica and largely crystalline hafnia", "design": {"dopant": "Mg", "codopant": "W", "share": 50, "cations": 4}, "added_cations_1e14_per_cm2": {"Mg": 1.81, "W": 1.81}, "method": "Learned potentials made this structure. NEP89 quenched the two films, and PET-MAD relaxed them, and then, with every mass set to 25 u, melted the middle of the stack at 5000 K, held it at 3200 K for 4.5 ps, cooled it to 1400 K in 9 ps and then to 100 K, and relaxed it. r²SCAN at 500 eV (PAW, Γ point, dipole correction) then relaxed it for up to 12 steps, towards 0.12 eV/Å. Atoms tagged 0 stayed where the potentials put them, and those tagged 2 moved as one body. The undoped stacks' and crystalline oxides' values were calculated beforehand in the DFT code, with the same PAW files. A threshold shift is the vacuum step of a blank, which is the same stack with a layer of HfO₂, less this stack's. The blank's layer has as many cations as this one. What HSE06 adds to the blank is taken from a blank with eight. No cell was tested for whether bonds still join the silica to the hafnia.", "check_against_measurements": "At this dose the method failed its check. With La, Al and Y, mean shifts from the blank were 0.165 V off, where predicting no shift gives 0.166, though the three came out in the measured order. From the stack with no layer, which wasn't the check's zero, they were 0.05 V off. The measured values were interpolated or scaled from other doses, and the other elements and quantities are unchecked at this one. Measured with Mg alone, in other stacks: −0.2 V (Ritzenthaler et al., ICICDT 2015) and −0.5 V (Sato et al., VLSI Symposium 2008), both at unknown doses. No measured shift was compared for W.", "limits": "There is no silicon channel, gate metal or fixed charge, and the layer was put at the interface by hand. The potentials have no explicit long-range electrostatics. PET-MAD's energies favour large dipoles more than r²SCAN's do, so it probably exaggerates differences between layers. The slab's free faces can set its gap. The melt's height is fixed by an assumed volume for each oxide, which the added thickness mostly repeats.", "note": "This is one small glass. Its step scatters from glass to glass by 0.6 to 1.2 V, depending on the layer, so only the mean of many is a prediction. A state's shares are as the DFT code divides it among the atoms, and another division would give other shares.", "zero_of_the_shifts": "The blank only adds HfO₂ to HfO₂, which should shift nothing, yet its vacuum step lies 0.21 ± 0.05 V from that of the stack with no layer, for an unknown cause. So the zero of these shifts is unsure by about that much, and those from the blank were mostly more negative than the measured ones.", "threshold_shift_of_all_cells_V": {"mean": -0.209, "standard_error": 0.069, "cells": 128, "mean_from_the_stack_with_no_layer": 0.004}, "r2SCAN": {"vacuum_step_hafnia_less_silica_eV": -1.023, "slab_gap_eV": 2.956, "highest_filled_state_shares": {"Si": 0.02, "O": 0.96, "Hf": 0.01, "W": 0.0, "Mg": 0.01}, "lowest_empty_state_shares": {"Si": 0.0, "O": 0.38, "Hf": 0.06, "W": 0.56, "Mg": 0.0}, "threshold_shift_V": 0.357, "largest_force_left_eV_per_angstrom": 0.403, "dopants": {"Mg": {"effective_coordination_number": 4.36, "oxygen_bond_angstrom": 2.034, "share_of_its_oxygens_on_Si": 0.38, "share_of_its_oxygens_on_Hf": 0.5}, "W": {"effective_coordination_number": 4.81, "oxygen_bond_angstrom": 1.843, "share_of_its_oxygens_on_Si": 0.3, "share_of_its_oxygens_on_Hf": 0.5}}, "Si_O_Si_bridges": 43, "oxygens_on_one_Si": 10, "O_O_bonds": 0}, "structure_from_the_learned_potentials": {"cell_angstrom": [10.5, 10.5, 28.0], "elements": "Si O Si O O O O O O Si O O Si O O O Si O O O Si O O O Si O O O O O Si O Si Si Si Si Si Si O O O O O Si Si O O O Si O O Si O Si Si O O Si O Si O O O O Si O O O O O Si O O O O Hf O O O O Hf O O Hf O Hf Hf O O O O O Hf O Hf O Hf O Hf Hf Hf O Hf O Hf O Hf O Hf O O Hf O O Hf O Hf O O O O O O Hf Hf Hf Hf O O O O Hf O O O O O O O O O Hf O O W O W O O O Mg Mg O O O O", "tags": "110101100111101110000000111110101111000111001001001010011001101110010001122221121222121211112112111212122211222112112211121112211222222211112212111111111111", "positions_angstrom": [[10.291, 2.104, 12.88], [7.495, 2.093, 10.56], [9.562, 9.841, 6.582], [0.271, 8.322, 12.24], [8.583, 8.67, 5.974], [8.724, 2.427, 12.926], [0.502, 3.379, 12.214], [3.155, 3.699, 8.137], [9.185, 4.072, 5.878], [2.469, 5.728, 11.316], [2.395, 10.209, 10.555], [1.448, 8.045, 9.762], [7.93, 7.508, 9.646], [2.905, 9.26, 7.87], [4.107, 8.271, 9.952], [5.811, 3.85, 9.794], [2.72, 8.983, 9.487], [1.441, 1.63, 7.573], [7.373, 2.01, 6.057], [2.531, 6.176, 7.587], [7.741, 3.559, 6.508], [5.068, 5.57, 7.867], [2.299, 7.861, 5.647], [6.284, 1.317, 8.328], [1.764, 0.3, 11.926], [1.562, 2.887, 9.919], [9.506, 7.562, 9.959], [5.461, 6.235, 11.22], [6.052, 2.284, 12.891], [8.574, 0.166, 7.599], [4.482, 7.522, 11.357], [7.752, 3.458, 8.164], [5.59, 8.775, 15.384], [6.79, 2.643, 9.206], [6.473, 5.099, 10.673], [7.375, 2.731, 12.074], [7.122, 0.737, 7.072], [2.515, 6.272, 5.97], [0.587, 4.054, 7.593], [1.854, 9.999, 13.39], [5.843, 9.942, 14.281], [3.263, 5.653, 9.914], [2.121, 0.061, 5.669], [1.067, 1.28, 6.004], [0.463, 8.948, 13.774], [4.037, 5.784, 5.493], [10.129, 0.573, 5.67], [0.88, 5.996, 11.164], [3.575, 5.255, 8.422], [0.416, 9.106, 7.094], [7.255, 4.354, 11.875], [7.108, 8.424, 6.673], [0.323, 1.91, 14.417], [5.492, 5.781, 6.307], [1.964, 9.177, 6.544], [7.277, 8.576, 10.687], [5.1, 8.663, 12.299], [1.657, 3.068, 8.309], [7.347, 8.009, 8.233], [1.907, 3.052, 11.499], [7.521, 5.958, 9.793], [6.373, 9.893, 6.514], [3.132, 6.978, 12.088], [2.833, 4.289, 11.939], [0.357, 7.513, 10.835], [0.985, 2.749, 5.295], [1.237, 5.369, 5.422], [2.589, 1.711, 12.168], [6.233, 7.219, 6.041], [6.572, 4.59, 5.981], [0.334, 4.105, 5.992], [0.214, 0.838, 11.879], [7.504, 2.01, 15.382], [2.252, 8.062, 20.884], [0.489, 3.129, 22.7], [4.001, 6.949, 21.171], [5.747, 5.542, 20.686], [0.505, 1.391, 19.059], [3.933, 1.423, 18.931], [7.505, 0.322, 22.636], [5.637, 0.036, 18.545], [3.997, 3.133, 22.698], [0.496, 0.32, 22.642], [3.995, 1.698, 21.173], [7.107, 8.228, 15.73], [0.501, 6.946, 21.178], [9.284, 5.189, 18.6], [7.493, 3.132, 22.696], [3.957, 4.109, 18.764], [7.694, 0.123, 12.632], [2.319, 9.115, 16.969], [0.418, 6.623, 18.835], [9.243, 4.282, 22.273], [7.803, 7.883, 13.321], [5.666, 5.209, 18.589], [2.239, 0.286, 20.688], [9.277, 10.395, 18.563], [9.261, 3.705, 17.104], [7.435, 2.681, 17.341], [2.243, 4.281, 22.273], [2.246, 10.475, 18.55], [5.745, 2.813, 20.878], [0.714, 7.915, 17.01], [3.994, 5.573, 22.639], [0.491, 1.695, 21.171], [4.007, 8.381, 22.7], [5.768, 1.457, 14.627], [2.293, 6.562, 17.049], [5.746, 4.283, 22.267], [7.501, 8.382, 22.697], [5.752, 8.066, 20.876], [3.911, 7.853, 17.349], [7.449, 4.204, 18.824], [9.244, 5.542, 20.692], [2.206, 5.234, 18.562], [2.153, 3.781, 17.024], [9.254, 9.534, 22.269], [9.254, 8.063, 20.884], [3.944, 6.6, 19.034], [0.495, 4.068, 18.929], [7.37, 9.293, 18.488], [0.506, 8.378, 22.705], [5.923, 6.888, 17.448], [3.934, 2.669, 17.228], [0.48, 2.634, 17.46], [7.496, 1.698, 21.167], [5.754, 9.531, 22.268], [7.758, 6.761, 19.068], [3.974, 9.34, 18.904], [5.748, 0.289, 20.686], [7.492, 5.574, 22.645], [7.501, 6.949, 21.172], [3.998, 0.322, 22.641], [2.242, 2.81, 20.888], [9.25, 0.288, 20.681], [2.237, 5.537, 20.69], [9.429, 1.139, 17.024], [5.699, 1.406, 17.058], [4.449, 7.685, 15.321], [5.199, 9.493, 16.796], [0.495, 5.57, 22.65], [2.252, 9.531, 22.273], [7.504, 1.365, 18.965], [9.243, 2.816, 20.879], [6.957, 9.073, 12.441], [2.082, 1.266, 16.927], [7.746, 7.692, 17.367], [9.282, 8.822, 17.132], [5.713, 3.877, 16.979], [3.94, 2.032, 15.168], [2.146, 1.171, 14.844], [9.132, 0.931, 15.053], [0.542, 9.365, 18.692], [8.946, 6.392, 16.903], [0.791, 7.921, 14.98], [9.807, 9.882, 14.268]]}, "structure_after_r2SCAN": {"cell_angstrom": [10.5, 10.5, 28.0], "elements": "Si O Si O O O O O O Si O O Si O O O Si O O O Si O O O Si O O O O O Si O Si Si Si Si Si Si O O O O O Si Si O O O Si O O Si O Si Si O O Si O Si O O O O Si O O O O O Si O O O O Hf O O O O Hf O O Hf O Hf Hf O O O O O Hf O Hf O Hf O Hf Hf Hf O Hf O Hf O Hf O Hf O O Hf O O Hf O Hf O O O O O O Hf Hf Hf Hf O O O O Hf O O O O O O O O O Hf O O W O W O O O Mg Mg O O O O", "tags": "110101100111101110000000111110101111000111001001001010011001101110010001122221121222121211112112111212122211222112112211121112211222222211112212111111111111", "positions_angstrom": [[10.236, 1.95, 12.908], [7.535, 2.047, 10.503], [9.562, 9.841, 6.582], [0.151, 8.166, 12.088], [8.583, 8.67, 5.974], [8.664, 2.241, 12.855], [0.491, 3.222, 12.29], [3.155, 3.699, 8.137], [9.185, 4.072, 5.878], [2.454, 5.624, 11.322], [2.325, 10.103, 10.453], [1.436, 7.906, 9.67], [7.934, 7.446, 9.615], [2.905, 9.26, 7.87], [4.066, 8.136, 9.876], [5.792, 3.8, 9.789], [2.69, 8.874, 9.436], [1.441, 1.63, 7.573], [7.373, 2.01, 6.057], [2.531, 6.176, 7.587], [7.741, 3.559, 6.508], [5.068, 5.57, 7.867], [2.299, 7.861, 5.647], [6.284, 1.317, 8.328], [1.723, 0.152, 11.842], [1.514, 2.879, 9.917], [9.519, 7.349, 9.786], [5.382, 6.116, 11.296], [6.027, 1.862, 12.717], [8.574, 0.166, 7.599], [4.433, 7.426, 11.3], [7.752, 3.458, 8.164], [5.43, 8.241, 15.155], [6.793, 2.629, 9.191], [6.413, 5.014, 10.738], [7.31, 2.572, 12.041], [7.122, 0.737, 7.072], [2.515, 6.272, 5.97], [0.587, 4.054, 7.593], [1.923, 9.682, 13.186], [5.776, 9.515, 14.185], [3.275, 5.579, 9.93], [2.121, 0.061, 5.669], [1.067, 1.28, 6.004], [0.612, 8.532, 13.642], [4.037, 5.784, 5.493], [10.129, 0.573, 5.67], [0.87, 5.844, 11.087], [3.575, 5.255, 8.422], [0.416, 9.106, 7.094], [7.118, 4.2, 11.949], [7.108, 8.424, 6.673], [0.173, 1.626, 14.443], [5.492, 5.781, 6.307], [1.964, 9.177, 6.544], [7.473, 8.621, 10.657], [5.168, 8.612, 12.083], [1.657, 3.068, 8.309], [7.347, 8.009, 8.233], [1.871, 2.947, 11.506], [7.43, 5.94, 9.882], [6.373, 9.893, 6.514], [3.073, 6.931, 12.053], [2.802, 4.186, 11.952], [0.335, 7.338, 10.701], [0.985, 2.749, 5.295], [1.237, 5.369, 5.422], [2.544, 1.561, 12.072], [6.233, 7.219, 6.041], [6.572, 4.59, 5.981], [0.334, 4.105, 5.992], [0.17, 0.673, 11.914], [7.349, 1.573, 15.159], [2.041, 7.354, 20.614], [0.278, 2.42, 22.429], [3.79, 6.24, 20.9], [5.536, 4.833, 20.414], [0.28, 0.71, 18.777], [3.764, 0.747, 18.681], [7.294, -0.387, 22.365], [5.451, -0.605, 18.29], [3.786, 2.424, 22.427], [0.285, -0.389, 22.371], [3.784, 0.989, 20.902], [6.925, 7.638, 15.47], [0.29, 6.237, 20.907], [9.097, 4.539, 18.323], [7.282, 2.423, 22.424], [3.747, 3.457, 18.531], [7.976, -0.336, 13.066], [2.169, 8.509, 16.652], [0.211, 5.952, 18.537], [9.033, 3.573, 22.002], [7.67, 7.389, 13.08], [5.463, 4.551, 18.314], [2.029, -0.423, 20.417], [9.09, 9.716, 18.29], [9.071, 3.076, 16.858], [7.274, 2.032, 17.14], [2.032, 3.572, 22.002], [2.062, 9.802, 18.292], [5.534, 2.104, 20.607], [0.568, 7.327, 16.627], [3.783, 4.864, 22.368], [0.28, 0.986, 20.9], [3.796, 7.672, 22.428], [5.605, 1.033, 14.474], [2.094, 5.948, 16.769], [5.535, 3.574, 21.996], [7.29, 7.673, 22.426], [5.541, 7.357, 20.605], [3.73, 7.208, 17.065], [7.251, 3.543, 18.575], [9.033, 4.833, 20.421], [1.989, 4.594, 18.281], [1.954, 3.154, 16.77], [9.043, 8.825, 21.998], [9.044, 7.354, 20.613], [3.741, 5.934, 18.747], [0.298, 3.397, 18.661], [7.172, 8.628, 18.208], [0.295, 7.67, 22.434], [5.707, 6.219, 17.141], [3.733, 2.044, 17.016], [0.271, 1.991, 17.174], [7.286, 0.989, 20.896], [5.543, 8.822, 21.997], [7.524, 6.09, 18.794], [3.777, 8.657, 18.642], [5.538, -0.42, 20.414], [7.281, 4.865, 22.374], [7.29, 6.24, 20.901], [3.787, -0.387, 22.37], [2.031, 2.101, 20.617], [9.039, -0.42, 20.41], [2.026, 4.828, 20.418], [9.126, 0.517, 16.797], [5.534, 0.766, 16.769], [4.279, 7.174, 14.991], [5.003, 8.867, 16.581], [0.284, 4.862, 22.379], [2.042, 8.822, 22.002], [7.277, 0.675, 18.734], [9.032, 2.107, 20.608], [7.028, 8.82, 12.44], [1.917, 0.642, 16.73], [7.532, 7.023, 17.104], [9.098, 8.108, 16.891], [5.502, 3.229, 16.732], [3.734, 1.508, 14.961], [1.928, 0.601, 14.748], [8.932, 0.369, 14.774], [0.372, 8.697, 18.367], [8.675, 5.704, 16.6], [0.868, 7.246, 14.588], [10.247, 9.495, 14.562]]}, "run_times": ["melt and quench of 2 cells with the learned potential PET-MAD, 64 runs (156 atoms): 2,168 to 6,032 s each on 4 vCPUs (AMD EPYC, Intel Xeon).", "r²SCAN relaxation, 128 runs (156 atoms): 76 to 901 s each on 16 vCPUs (AMD EPYC, Intel Xeon).", "HSE06 single point, 4 runs (156 atoms): 387 to 695 s each on 16 vCPUs (AMD EPYC)."]}